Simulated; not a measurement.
{"formula": "KNaSn2F6", "space_group": "R3", "property": "relaxed structure and formation energy", "method": {"name": "r²SCAN", "program": "dft", "known_error": "On oxides and halides in our tests, it missed measured formation enthalpies by 0.07 eV per atom and volumes by 1% on average. Its competing phases and elements may have used any of our builds. Put on one zero, their energies agreed within 0.13 meV per atom in nine of ten, but about one magnetic run in fifty ended in another state."}, "notes": ["A learned potential took the relaxation's first steps, and DFT finished it. No distortion of lower symmetry was looked for, except any that an order of spins or orbitals brings, so the crystal may be unstable against one.", "The values with spin–orbit coupling rest on a further run, with no atom moved. All the others leave it out.", "The hull is built from a list of measured and predicted phases of these elements, in the same method. Most of those were relaxed by a learned potential and then loosely by DFT, which in a few left the potential's cell as it was.", "A label such as Sn1 counts that element's sites, in the structure's order.", "The formation energy is relative to bcc K, bcc Na, grey Sn and F₂ molecules.", "Our list of phases has no other structure of this formula, so none was compared.", "The gap of a halide in r²SCAN is typically 25 to 35% too narrow, by our tests."], "values": {"formation_energy_eV_per_atom": -2.634, "energy_above_hull_meV_per_atom": 53, "cohesive_energy_eV_per_atom": 4.01, "band_gap_eV": 4.4, "gap_is_direct": false, "least_direct_gap_eV": 4.43, "density_g_per_cm3": 3.73, "volume_Å3_per_atom": 18.42, "magnetic_order": "none", "formation_energy_with_spin_orbit_eV_per_atom": -2.628, "band_gap_with_spin_orbit_eV": 4.39, "least_direct_gap_with_spin_orbit_eV": 4.42, "dimensions_of_bonding": 3, "is_polar": true, "nearest_neighbours_Å": {"Sn–F": 2.06, "Na–F": 2.37, "K–F": 2.53}, "neighbours": {"K": "6 F (3 at 2.53 and 3 at 2.72 Å)", "Na": "6 F (3 at 2.37 and 3 at 2.41 Å)", "Sn1": "3 F at 2.06 Å [SnF₃ trigonal pyramid]", "Sn2": "3 F at 2.09 Å [SnF₃ trigonal pyramid]", "F1": "1 Sn at 2.06 Å, 1 Na at 2.41 Å and 1 K at 2.53 Å", "F2": "1 Sn at 2.09 Å, 1 Na at 2.37 Å and 1 K at 2.72 Å"}, "shortest_distances_of_other_pairs_Å": {"Na–Sn": 3.22, "K–Sn": 3.47}, "lowest_mixture_of_other_formulas": [{"formula": "KSnF3", "space_group": "P-1", "share_of_atoms": 0.5, "formation_energy_eV_per_atom": -2.711, "structure_is_from": "the Materials Project"}, {"formula": "Na4Sn3F10", "space_group": "C2/c", "share_of_atoms": 0.34, "formation_energy_eV_per_atom": -2.701, "structure_is_from": "the Materials Project"}, {"formula": "NaSn2F5", "space_group": "P4_2/nbc", "share_of_atoms": 0.16, "formation_energy_eV_per_atom": -2.584, "structure_is_from": "the Materials Project"}], "energy_above_that_mixture_meV_per_atom": 53}, "structure": {"cell": {"a": 6.616, "c": 14.58}, "sites": [["K", "3a", 0, 0, 0], ["Na", "3a", 0, 0, 0.4794], ["Sn", "3a", 0, 0, 0.2588], ["Sn", "3a", 0, 0, 0.7619], ["F", "9b", -0.0212, 0.2217, 0.3523], ["F", "9b", 0.1249, 0.7319, 0.5176]], "relaxed_in": "r²SCAN", "before_relaxation": {"source": "a calculated one from the Alexandria database", "space_group": "R3", "cell": {"a": 6.609, "c": 15.202}, "sites": [["K", "3a", 0, 0, 0], ["Na", "3a", 0, 0, 0.4788], ["Sn", "3a", 0, 0, 0.2623], ["Sn", "3a", 0, 0, 0.7673], ["F", "9b", 0.0002, 0.2409, 0.3548], ["F", "9b", 0.1012, 0.7117, 0.5215]]}}, "notes_on_the_results": {"notes": ["Through its 6 F, Na shares a face with 1 Sn, and corners with 3 Sn. Through its 3 F, Sn1 shares a face with 1 Na. Through its 3 F, Sn2 shares corners with 3 Na. That count leaves out K.", "No moments survive from a start with parallel spins.", "The band gap is indirect, from a point near k = (0, 0, 0.76) to the zone-boundary point k = (0, 0.5, 1). The least direct gap lies at the zone-boundary point k = (0, 0.5, 1). Here k is in the reciprocal axes of the conventional cell."]}, "run_times": {"relaxation_and_ground_state": ["The learned potential PET-MAD, first guess at the structure, which DFT may not use (10 atoms): 12 s on 4 vCPUs (AMD EPYC).", "r²SCAN single point, 3 runs (10 atoms): from 4 s (50 k-points) to 20 s (6×6×6 k-mesh) on 4 vCPUs, summing to 41 s.", "r²SCAN relaxation (10 atoms, 4×4×4 k-mesh, 6 steps): 8 s on 4 vCPUs (AMD EPYC).", "r²SCAN single point with band energies, 2 runs (10 atoms, 4×4×4 k-mesh): 13 s (bands at 81 k-points) and 18 s (bands at 45 k-points) on 4 vCPUs.", "r²SCAN+SOC single point with band energies (10 atoms, 50 k-points, bands at 9 k-points): 8 s on 16 vCPUs (Intel Xeon).", "Together these used 8.3 vCPU-minutes."]}}